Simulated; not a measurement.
{"formula": "Sr2CaMoO6", "space_group": "C2/m", "property": "band gap under pressure", "method": {"name": "r²SCAN, from cells of slightly less and more volume with the shape and atoms relaxed, at 0 K", "program": "dft", "known_error": "In our tests of r²SCAN on nine mostly stiff crystals without moments, the gap's dE/d ln V was on average 1.0 eV from the measured one and its dE/dP 7 meV per GPa, though a soft crystal's error per GPa can be many times that."}, "notes": ["The remaining notes are on the crystal's structure and ground state.", "The gap in r²SCAN is typically 20 to 30% too narrow, by our tests."], "structure": {"cell": {"a": 9.947, "b": 5.778, "c": 5.852, "beta": 124.75}, "sites": [["Sr", "4i", 0.2472, 0, 0.734], ["Ca", "2a", 0, 0, 0], ["Mo", "2d", 0, 0.5, 0.5], ["O", "4i", 0.2755, 0, 0.1862], ["O", "8j", 0.0505, 0.2669, 0.3255]], "relaxed_in": "r²SCAN", "starting_structure": "a calculated one from the Alexandria database"}, "values": {"gap_slope_with_pressure_meV_per_GPa": 11.2, "gap_slope_with_log_volume_eV": -1.4, "least_direct_gap_slope_with_log_volume_eV": -1.79, "hydrostatic_bulk_modulus_GPa": 124}, "ground_state": {"method": "r²SCAN", "program": "dft", "energy_above_hull_meV_per_atom": 10, "band_gap_eV": 2.67, "magnetic_order": "none"}, "notes_on_the_results": {"notes": ["With 2% less and more volume (steps of 0.02 in ln V), and the shape and atoms relaxed, the pressure changes by +2.60 and −2.37 GPa, which is a bulk modulus of 124 GPa. Each 1% of volume changes a by 0.33%, b by 0.38% and c by 0.24%, and the angles too.", "The r²SCAN gap changes by +28 meV when squeezed and by −28 meV when stretched, so dE/d ln V is −1.40 eV and dE/dP is 11.2 meV per GPa.", "The least direct gap changes by +36 meV when squeezed and by −36 meV when stretched, so its dE/d ln V is −1.79 eV and its dE/dP is 14.4 meV per GPa.", "The remaining notes are on the crystal's structure and ground state.", "The crystal lies 10 meV per atom above another structure of this formula, a measured one (COD 1536764) in space group P2_1/c."]}, "run_times": {"this_property": ["r²SCAN relaxation in a fixed cell, 7 runs (10 atoms, 300 k-points): from 4 s (1 step) to 25 s (4 steps) on 16 vCPUs, summing to 74 s.", "r²SCAN single point with band energies, 3 runs (10 atoms, 4×4×4 k-mesh, bands at 74 k-points): 16 to 25 s each on 4 vCPUs (Intel Xeon), summing to 66 s.", "Together these used 24 vCPU-minutes."]}}